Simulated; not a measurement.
{"formula": "WTeO6", "space_group": "Fm-3m", "property": "refractive index and optical absorption", "method": {"name": "r²SCAN by independent particles, moved to HSE06's gap, without excitons, local fields, phonons or spin–orbit coupling", "program": "dft", "known_error": "In our tests on 54 crystals with direct gaps over 1.2 eV, it missed the refractive index measured below the gap by 3% on average, while Abbe numbers were about a quarter too high, and absorption near the edge was often only half the measured."}, "notes": ["If p, d or f levels of W and Te form a band edge, spin–orbit coupling mixes them, which can brighten a weak or forbidden transition, though not one that parity forbids.", "The onsets share the error of HSE06's gap. In our tests on 25 oxides of early transition metals to which it gave 2 to 4 eV, HSE06 missed the measured gap, mostly an edge of absorption, by 0.4 eV on average, and was usually too wide.", "The remaining notes are on the crystal's structure and ground state.", "The gap in r²SCAN is typically 20 to 30% too narrow, by our tests."], "structure": {"cell": {"a": 7.548}, "sites": [["W", "4a", 0, 0, 0], ["Te", "4b", 0.5, 0.5, 0.5], ["O", "24e", 0.25, 0, 0]], "relaxed_in": "r²SCAN", "starting_structure": "a calculated one from the Materials Project"}, "values": {"refractive_index_at_long_wavelengths": 2.11, "electronic_permittivity": 4.44, "refractive_index_at_589_nm": 2.18, "abbe_number": 20, "onset_of_direct_absorption_at_1_per_μm_eV": 4.26, "onset_above_band_gap_eV": 0.92, "onset_of_direct_absorption_at_10_per_μm_eV": 4.6, "direct_absorption_at_589_nm_per_μm": 0, "efficiency_of_an_ideal_solar_cell_0.5_μm_thick_by_direct_absorption_percent": 0.0}, "ground_state": {"method": "r²SCAN", "program": "dft", "energy_above_hull_meV_per_atom": 58, "magnetic_order": "none"}, "notes_on_the_results": {"notes": ["Every transition is moved up by 1.06 eV, which makes the least direct gap 3.35 eV, as in HSE06. That is also its band gap, to within 0.02 eV.", "The transition across r²SCAN's least direct gap, at X, is forbidden or nearly so: its Kane energy 2|p|²/m is under 0.01 eV. The first transition at that point whose mean Kane energy is 1 eV or more lies 1.35 eV higher.", "Direct absorption that is under 1 per μm, but can still matter in a thick piece, begins at the least direct gap of 3.35 eV.", "Up to 10 eV, the mean ε₂, smoothed by 0.1 eV, has peaks of 16 at 5.7 eV and 2.7 at 7.9 eV.", "The remaining notes are on the crystal's structure and ground state.", "Another structure of this formula, one from the Materials Project in space group R-3, lies 36 meV per atom below the crystal."]}, "run_times": {"this_property": ["HSE06 single point with band energies (8 atoms, 5×5×5 k-mesh, bands at 1 k-point): 10 s on 16 vCPUs (AMD EPYC).", "r²SCAN single point with independent-particle optics (8 atoms, 6×6×6 k-mesh, 63 bands, k·p interpolation between the k-points): 17 s on 4 vCPUs (Intel Xeon).", "r²SCAN single point with independent-particle optics (8 atoms, 6×6×6 k-mesh, 1 k-point for the optics, 17 empty bands): 4 s on 4 vCPUs (AMD EPYC).", "Together these used 4.1 vCPU-minutes."]}}